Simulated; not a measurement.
{"formula": "BaCuAs", "space_group": "P-6m2", "property": "Seebeck coefficient against doping and temperature", "of": {"carriers": "electrons"}, "method": {"name": "Boltzmann equation at a constant relaxation time, on HSE06's bands with spin–orbit coupling, as our own script fitted them to its levels and r²SCAN's", "program": "The DFT code and BoltzTraP2 26.3.1", "known_error": "In our tests on 16 doped crystals with gaps under 1 eV in r²SCAN, it missed 66 measured coefficients by 20 μV/K in the median, and nine in ten by under 70."}, "notes": ["BoltzTraP2 interpolated the bands from 273 k-points that symmetry leaves distinct, and misses further points near the edges by about 1 meV.", "Each mass is that of one parabolic band with as many electrons and the same conductivity or Seebeck coefficient. Those are of the electrons alone, and count the undoped crystal's own among them.", "The values without an axis are for grains of all orientations side by side.", "While one sign of carrier conducts, the coefficient depends on how the relaxation time changes with energy, and not on its length. The second set of values has scattering in proportion to the density of states, which in doped crystals missed measurements by more, nearly always falling short, and sometimes had the wrong sign.", "Doping only moves the Fermi level in the static crystal's bands, which is crude at 10²¹ per cm³. Phonon drag and polarons are left out, and whether the crystal can be so doped or so heated isn't calculated."], "caution": "Some of these results are doubtful; see the notes after them.", "structure": {"cell": {"a": 4.292, "c": 4.626}, "sites": [["Ba", "1a", 0, 0, 0], ["Cu", "1d", "1/3", "2/3", 0.5], ["As", "1f", "2/3", "1/3", 0.5]], "relaxed_in": "r²SCAN+rVV10", "starting_structure": "a calculated one from the Alexandria database"}, "values": {"net_doping_per_cm3": [1e+18, 1e+19, 1e+20, 1e+21], "seebeck_coefficient_microvolt_per_K": {"300 K": [-752, -554, -356, -163], "600 K": [-27, -585, -418, -220], "900 K": [173, -21, -420, -248]}, "seebeck_coefficient_with_scattering_by_density_of_states_microvolt_per_K": {"300 K": [-732, -536, -340, -154], "600 K": [453, 154, -396, -220], "900 K": [278, 311, 47, -246]}, "seebeck_coefficient_by_axis_microvolt_per_K": {"a": {"300 K": [-754, -555, -357, -164], "600 K": [37, -580, -419, -221], "900 K": [206, 29, -415, -248]}, "c": {"300 K": [-750, -551, -353, -158], "600 K": [-364, -600, -413, -215], "900 K": [-71, -296, -436, -247]}}, "conductivity_over_relaxation_time_1e18_per_ohm_m_s": {"300 K": [0.018, 0.18, 1.8, 18], "600 K": [0.058, 0.19, 1.9, 19], "900 K": [0.76, 0.62, 2.0, 19]}, "conductivity_over_relaxation_time_by_axis_1e18_per_ohm_m_s": {"a": {"300 K": [0.02, 0.2, 2.0, 20], "600 K": [0.073, 0.22, 2.1, 21], "900 K": [1.0, 0.78, 2.2, 21]}, "c": {"300 K": [0.014, 0.14, 1.4, 14], "600 K": [0.028, 0.14, 1.4, 14], "900 K": [0.27, 0.29, 1.4, 14]}}, "undoped_seebeck_coefficient_microvolt_per_K": {"600 K": 282, "900 K": 189}, "undoped_seebeck_coefficient_with_scattering_by_density_of_states_microvolt_per_K": {"600 K": 405, "900 K": 273}, "undoped_seebeck_coefficient_by_axis_microvolt_per_K": {"a": {"600 K": 317, "900 K": 219}, "c": {"600 K": 19, "900 K": -44}}, "undoped_conductivity_over_relaxation_time_1e18_per_ohm_m_s": {"600 K": 0.077, "900 K": 0.79}, "undoped_conductivity_over_relaxation_time_by_axis_1e18_per_ohm_m_s": {"a": {"600 K": 0.1, "900 K": 1.0}, "c": {"600 K": 0.027, "900 K": 0.27}}, "undoped_carriers_of_each_sign_per_cm3": {"600 K": 6.7e+17, "900 K": 7.5e+18}, "fermi_level_above_the_conduction_band_bottom_eV": {"300 K": [-0.16, -0.1, -0.04, 0.03], "600 K": [-0.36, -0.25, -0.13, 0.0], "900 K": [-0.43, -0.39, -0.24, -0.04]}, "conductivity_mass_in_electron_masses": {"300 K": [1.6, 1.6, 1.6, 1.5], "600 K": [1.5, 1.5, 1.5, 1.5], "900 K": [1.5, 1.5, 1.5, 1.5]}, "seebeck_mass_in_electron_masses": {"300 K": [7.4, 7.4, 7.4, 6.9], "600 K": [6.0, 6.0, 6.0, 5.7], "900 K": [5.1, 5.1, 5.0, 4.8]}, "highest_power_factor_over_relaxation_time_1e10_W_per_m_K2_s": {"300 K": 49, "600 K": 91, "900 K": 120}, "doping_at_that_power_factor_per_cm3": {"300 K": 1e+21, "600 K": 1e+21, "900 K": 1e+21}, "seebeck_coefficient_at_that_power_factor_microvolt_per_K": {"300 K": -163, "600 K": -220, "900 K": -248}, "gap_of_these_bands_eV": 0.55}, "ground_state": {"method": "r²SCAN+rVV10", "program": "dft", "energy_above_hull_meV_per_atom": 0, "magnetic_order": "none"}, "notes_on_the_results": {"notes": ["The bands are r²SCAN's, corrected by a fit to HSE06's own levels at 81 k-points. Near the edges the fit misses a point that is left out of it by about 6 meV, on average.", "The bands have a gap of 0.55 eV, against a gap of 0.17 eV in r²SCAN with spin–orbit coupling.", "Within 0.3 eV of their bottom, the conduction bands have minima at a point near k = (0.34, 0.07, 0.5) (one valley, in one spin–orbit branch), at a point near k = (0.39, 0, 0.5) (6 valleys, in one spin–orbit branch, 0.01 eV higher), at M (3 valleys, 0.01 eV higher) and at Γ (one valley, 0.09 eV higher). Here k is in the reciprocal axes of the conventional cell. Valleys with a barrier of under 15 meV between them count as one. Where the coupling parts the spins, a valley that is named for a point may lie beside it.", "The undoped crystal's own electrons and holes change the coefficient by 10 μV/K or more up to 10¹⁹ per cm³ at 600 K and up to 10²⁰ at 900 K, and the second set's often at heavier doping and lower temperature too. Those values, of which some even have their sign reversed, hang on the gap, and on giving electrons and holes the same relaxation time.", "The undoped values hang on the gap, and the coefficient above all on the assumption that electrons and holes have the same relaxation time. At 300 K the gap is too wide for the sums to give them.", "The highest power factor is sought among the dopings of 10¹⁷ to 10²¹ per cm³ that give the coefficient the carriers' own sign, and leave the Fermi level within 0.5 eV of the gap. At 300, 600 and 900 K it is still rising at one of those limits.", "The remaining notes are on the crystal's structure and ground state.", "In r²SCAN+rVV10, a gap as narrow as this crystal's is often half the real one, or less."]}, "run_times": {"this_property": ["r²SCAN single point, 2 runs (3 atoms): 8 s (648 k-points) and 9 s (135 k-points) on 4 vCPUs (AMD EPYC).", "r²SCAN single point with band energies, 3 runs (3 atoms, 7×7×7 k-mesh): from 6 s (bands at 12 k-points) to 13 s (bands at 153 k-points) on 4 vCPUs (AMD EPYC), summing to 28 s.", "r²SCAN+SOC single point with band energies, 6 runs (3 atoms, 7×7×7 k-mesh): from 11 s (bands at 3 k-points) to 23 s (bands at 60 k-points) on 4 vCPUs (Intel Xeon), summing to 91 s.", "r²SCAN+SOC single point with band energies (3 atoms, 7×7×7 k-mesh, bands at 170 k-points): 16 s on 16 vCPUs (Intel Xeon).", "Gaussian-process model of a hybrid's correction to the bands, 4 runs: 1 to 2 s each on 4 vCPUs (AMD EPYC), summing to 7 s.", "HSE06+SOC single point with band energies, 3 runs (3 atoms, 5×5×5 k-mesh, light settings): from 86 s to 2.0 min (both of those: bands at 20 k-points) on 16 vCPUs (Intel Xeon), summing to 5.3 min.", "BoltzTraP2, band interpolation and Boltzmann transport (3 atoms, 8 bands, 273 irreducible k-points): 35 s on 4 vCPUs (AMD EPYC).", "BoltzTraP2, band interpolation and search for valleys (3 atoms, 8 bands, 273 irreducible k-points): 28 s on 4 vCPUs (AMD EPYC).", "Together these used 1.7 vCPU-hours."]}}